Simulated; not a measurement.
{"formula": "Ba3NbP4", "space_group": "Pnma", "property": "plasma frequency and Fermi velocity", "method": {"name": "r²SCAN+rVV10", "program": "The DFT code and BoltzTraP2 26.3.1", "known_error": "In our tests on 28 metals, its plasma frequencies missed the measured ones by 13% in the median and were mostly too high, most of all in the magnets Fe and FeSn, at 1.7 and 2.6 times the measured."}, "notes": ["BoltzTraP2 interpolated the bands from 13965 irreducible k-points. The sums over the Fermi surface are at 300 K, without spin–orbit coupling. The plasma frequency is Drude's, unscreened. All electrons are taken to have one mean free path λ, which isn't calculated. Correlations that make electrons heavier are left out."], "caution": "Some of these results are doubtful; see the notes after them.", "values": {"plasma_frequency_eV": 1.3, "rms_fermi_velocity_1e5_m_per_s": 3.99, "resistivity_times_mean_free_path_1e-16_ohm_m2": 124, "lowest_plasma_frequency_eV": 0.17, "highest_plasma_frequency_eV": 2.24, "resistivity_times_mean_free_path_along_best_axis_1e-16_ohm_m2": 42.2, "resistivity_times_mean_free_path_along_worst_axis_1e-16_ohm_m2": null}, "structure": {"cell": {"a": 8.842, "b": 10.628, "c": 9.81}, "sites": [["Ba", "4c", 0.1549, 0.25, 0.0832], ["Ba", "8d", 0.0481, 0.5449, 0.3102], ["Nb", "4c", 0.2579, 0.25, 0.5252], ["P", "4c", 0.0189, 0.25, 0.415], ["P", "4c", 0.2038, 0.25, 0.7578], ["P", "8d", 0.1251, 0.5449, 0.9859]], "relaxed_in": "r²SCAN+rVV10", "starting_structure": "a calculated one from the Alexandria database"}, "ground_state": {"method": "r²SCAN+rVV10", "program": "dft", "energy_above_hull_meV_per_atom": 59, "magnetic_order": "none"}, "notes_on_the_results": {"notes": ["The plasma frequency is 2.24 eV along b, 0.21 along a and 0.17 along c, with a root mean square of 1.30. On their own k-mesh, these sums have 0.12 states per eV and atom at the Fermi level.", "The resistivity times λ is 42.2 × 10⁻¹⁶ Ω m² along b, 3100 along a and 4500 along c, with a harmonic mean of 124. A product of over 999 isn't given as a value, since it is only rough, and the k-mesh's noise can make it far too low.", "These figures aren't quite converged: between the two densest k-meshes that were used, the lowest, the middle and the highest plasma frequency differ by 0.06, 0.02 and 0.08 eV, and their root mean square by 3%.", "A plasma frequency under 0.2 eV may be mostly the k-mesh's noise.", "Its free electrons move almost only along one direction. Such a metal often opens a gap by a Peierls distortion, which needs a larger cell or less symmetry than the relaxation allows.", "In this method it has few carriers, whose number rests on a slight overlap of the bands, so these figures are only rough.", "The remaining notes are on the crystal's structure and ground state.", "The ground state's bands, in r²SCAN+rVV10, touch or overlap only slightly, and that functional can close a real gap."]}, "run_times": {"this_property": ["r²SCAN+rVV10 single point with band energies, 39 runs (32 atoms, 54 k-points): from 24 s (bands at 54 k-points) to 5.5 min (bands at 821 k-points) on 16 vCPUs (AMD EPYC), summing to 2.1 h.", "BoltzTraP2, band interpolation and Boltzmann transport, 6 runs (32 atoms, 4 bands): from 2 s (26 irreducible k-points) to 22 s (1,976 irreducible k-points) on 4 vCPUs (AMD EPYC), summing to 35 s.", "BoltzTraP2, band interpolation and Boltzmann transport, 2 runs (32 atoms, 4 bands): 79 s (5,239 irreducible k-points) and 12 min (13,965 irreducible k-points) on 32 vCPUs (Intel Xeon).", "Together these used 42 vCPU-hours."]}}